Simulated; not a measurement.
{"formula": "C19H17NO2", "space_group": "P-1", "property": "refractive index and optical absorption", "method": {"name": "r²SCAN+rVV10 by independent particles, moved to HSE06's gap, without excitons, local fields, phonons or spin–orbit coupling", "program": "dft", "known_error": "In our tests on three crystals of molecules or rare-gas atoms the refractive index was 6 to 9% too high, partly because their relaxed cells are denser than the measured ones."}, "notes": ["The onsets rest on HSE06's gap, which is too narrow in such crystals, and leave out excitons, which lower a real edge and so take back much of that error, or reverse it. In our two tests, that gap lay 0.3 and 0.4 eV above the measured edge of absorption.", "Coordinates of k are in the reciprocal axes of the conventional cell.", "The remaining notes are on the crystal's structure and ground state.", "In a crystal of molecules, the gap in r²SCAN+rVV10 was typically 35 to 45% narrower than by G₀W₀ in our tests."], "structure": {"cell": {"a": 8.077, "b": 8.491, "c": 10.333, "alpha": 90.22, "beta": 99.93, "gamma": 104.36}, "sites": [["C", "2i", -0.0007, 0.4267, 0.2355], ["C", "2i", 0.0168, 0.5428, 0.3355], ["C", "2i", 0.062, 0.1573, 0.2795], ["C", "2i", 0.0942, 0.3545, 0.6773], ["C", "2i", 0.1257, 0.5867, 0.8775], ["C", "2i", 0.1841, 0.9584, 0.167], ["C", "2i", 0.2165, 0.084, 0.2871], ["C", "2i", 0.2198, 0.3667, 0.7899], ["C", "2i", 0.2129, 0.0754, 0.0549], ["C", "2i", 0.2349, 0.4821, 0.8899], ["C", "2i", 0.2516, 0.0162, 0.4237], ["C", "2i", 0.2853, 0.3684, 0.2347], ["C", "2i", 0.3493, 0.1485, 0.5254], ["C", "2i", 0.346, 0.8958, 0.1795], ["C", "2i", 0.3657, 0.225, 0.2554], ["C", "2i", 0.3993, 0.1629, 0.1206], ["C", "2i", 0.4762, 0.2701, 0.4977], ["C", "2i", 0.4739, 0.0177, 0.1525], ["C", "2i", 0.4732, 0.7247, 0.6358], ["H", "2i", 0.0606, 0.8676, 0.1579], ["H", "2i", 0.0835, 0.2653, 0.5991], ["H", "2i", 0.1157, 0.5511, 0.4226], ["H", "2i", 0.1373, 0.6774, 0.955], ["H", "2i", 0.1292, 0.9514, 0.4513], ["H", "2i", 0.1243, 0.1549, 0.0393], ["H", "2i", 0.2081, 0.0122, 0.9618], ["H", "2i", 0.3073, 0.2874, 0.7997], ["H", "2i", 0.3165, 0.1388, 0.6229], ["H", "2i", 0.3318, 0.4918, 0.9783], ["H", "2i", 0.3282, 0.9272, 0.4184], ["H", "2i", 0.3551, 0.7775, 0.2139], ["H", "2i", 0.3906, 0.8085, 0.6419], ["H", "2i", 0.3895, 0.9785, 0.8363], ["H", "2i", 0.3974, 0.6039, 0.654], ["H", "2i", 0.4731, 0.2584, 0.0681], ["H", "2i", 0.4521, 0.6368, 0.4271], ["O", "2i", 0.0831, 0.911, 0.7042], ["O", "2i", 0.3563, 0.5049, 0.2088], ["N", "2i", 0.1123, 0.3204, 0.25]], "relaxed_in": "r²SCAN+rVV10", "starting_structure": "a measured one from the Crystallography Open Database"}, "values": {"refractive_index_at_long_wavelengths": 1.74, "electronic_permittivity": 3.04, "refractive_index_at_589_nm": 1.77, "refractive_index_at_589_nm_by_polarisation": {"nearly perpendicular to the ab plane": 1.71, "at 22° from a": 1.8, "at 37° from b": 1.81}, "birefringence_at_long_wavelengths": 0.09, "birefringence_at_589_nm": 0.099, "abbe_number": 33, "onset_of_direct_absorption_at_1_per_μm_eV": 4.65, "onset_above_band_gap_eV": 0.04, "onset_of_direct_absorption_at_10_per_μm_eV": 5.63, "direct_absorption_at_589_nm_per_μm": 0, "efficiency_of_an_ideal_solar_cell_0.5_μm_thick_by_direct_absorption_percent": 0.0}, "ground_state": {"method": "r²SCAN+rVV10", "program": "dft", "energy_above_hull_meV_per_atom": 196, "magnetic_order": "none"}, "notes_on_the_results": {"notes": ["Every transition is moved up by 0.96 eV, which makes the least direct gap 4.61 eV, as in HSE06. That is also its band gap.", "The transition across r²SCAN+rVV10's least direct gap, at the zone-boundary point k = (0.5, 0, 0), is weak: its Kane energy 2|p|²/m is 0.17 eV, as a mean over polarisations. The first transition at that point whose mean Kane energy is 1 eV or more lies 1.41 eV higher.", "Some polarisation reaches 1 per μm at 4.61 eV, and each has done so by 4.92 eV. But they don't all reach it at once until 5.19 eV.", "Up to 12 eV, the mean ε₂, smoothed by 0.1 eV, has a peak of 5.8 at 6.4 eV."]}, "run_times": {"this_property": ["HSE06 single point with band energies (78 atoms, 12 k-points, bands at 6 k-points): 32 s on 32 vCPUs (Intel Xeon).", "r²SCAN+rVV10 single point with independent-particle optics (78 atoms, 30 k-points, 284 bands, k·p interpolation between the k-points): 38 s on 16 vCPUs (AMD EPYC).", "r²SCAN+rVV10 single point with independent-particle optics (78 atoms, 30 k-points, 1 k-point for the optics, 113 empty bands): 26 s on 16 vCPUs (AMD EPYC).", "Together these used 34 vCPU-minutes."]}}